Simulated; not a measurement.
{"formula": "Hf4NiP", "space_group": "P4/mcc", "property": "plasma frequency and Fermi velocity", "method": {"name": "r²SCAN", "program": "The DFT code and BoltzTraP2 26.3.1", "known_error": "In our tests on 28 metals, its plasma frequencies missed the measured ones by 13% in the median and were mostly too high, most of all in the magnets Fe and FeSn, at 1.7 and 2.6 times the measured."}, "notes": ["BoltzTraP2 interpolated the bands from 4158 irreducible k-points. The sums over the Fermi surface are at 300 K, without spin–orbit coupling. The plasma frequency is Drude's, unscreened. All electrons are taken to have one mean free path λ, which isn't calculated. Correlations that make electrons heavier are left out."], "structure": {"cell": {"a": 6.378, "c": 5.25}, "sites": [["Hf", "8m", 0.1575, 0.3366, 0], ["Ni", "2a", 0, 0, 0.25], ["P", "2c", 0.5, 0.5, 0.25]], "relaxed_in": "r²SCAN", "starting_structure": "a calculated one from the Materials Project"}, "values": {"plasma_frequency_eV": 2.95, "rms_fermi_velocity_1e5_m_per_s": 2.87, "resistivity_times_mean_free_path_1e-16_ohm_m2": 18.1, "lowest_plasma_frequency_eV": 2.58, "highest_plasma_frequency_eV": 3.57, "resistivity_times_mean_free_path_along_best_axis_1e-16_ohm_m2": 13.3, "resistivity_times_mean_free_path_along_worst_axis_1e-16_ohm_m2": 22.0}, "ground_state": {"method": "r²SCAN", "program": "dft", "energy_above_hull_meV_per_atom": 64, "magnetic_order": "none"}, "notes_on_the_results": {"notes": ["The plasma frequency is 2.58 eV in the ab plane and 3.57 along c, with a root mean square of 2.95.", "The resistivity times λ is 22.0 × 10⁻¹⁶ Ω m² in the ab plane and 13.3 along c, with a harmonic mean of 18.1."]}, "run_times": {"this_property": ["r²SCAN single point with band energies (12 atoms, 200 k-points, bands at 48 k-points): 28 s on 4 vCPUs (AMD EPYC).", "r²SCAN single point with band energies, 13 runs (12 atoms, 200 k-points): from 8 s (bands at 112 k-points) to 60 s (bands at 1,386 k-points) on 16 vCPUs (AMD EPYC), summing to 6.5 min.", "BoltzTraP2, band interpolation and Boltzmann transport, 5 runs (12 atoms, 8 bands): from 3 s (48 irreducible k-points) to 19 s (1,573 irreducible k-points) on 4 vCPUs (AMD EPYC), summing to 36 s.", "BoltzTraP2, band interpolation and Boltzmann transport (12 atoms, 8 bands, 4,158 irreducible k-points): 2.4 min on 32 vCPUs (AMD EPYC).", "Together these used 3.1 vCPU-hours."]}}